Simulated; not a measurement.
{"formula": "LaV0.75Rh0.25O3", "space_group": "P2_1/c", "property": "random alloy", "of": {"alloy": "LaV1-xRhxO3", "x": 0.25}, "method": {"name": "r²SCAN+U (U = 1 eV on V) on a special quasirandom cell of 80 atoms, at 0 K and without the entropy of mixing; the gap is HSE06's without spin–orbit coupling, from that cell's highest filled level to its lowest empty one", "program": "The DFT code, and icet 4.0 for the arrangement", "known_error": "In our tests on seven magnetic oxides of Ti or V, HSE06's gap was 0.9 to 2.2 eV wider than the measured one."}, "notes": ["The gap is that of one small arrangement, whose outermost levels may lie on a few atoms, so it can differ in a larger cell.", "In our tests two codes' mixing energies differed by up to 1.3 meV per atom, which here would be 0.03 eV in the interaction parameter.", "r²SCAN+U can choose the wrong magnetic order for an end member, or give one to a crystal that really has none.", "The cell holds only 4 Rh atoms, so it is a rough stand-in for a random alloy.", "The distances are means over each shared site's 6 nearest atoms.", "Rh is spread evenly over 2 kinds of site, though real atoms may prefer one.", "The formation energy is relative to double hcp La, fcc Rh, V's fitted energy and O₂'s fitted energy."], "structure": {"cell": {"a": 5.562, "b": 5.545, "c": 9.67, "beta": 124.85}, "sites": [["La", "4e", 0.2438, 0.0349, 0.7499], [{"V": 0.75, "Rh": 0.25}, "2a", 0, 0, 0], [{"V": 0.75, "Rh": 0.25}, "2d", 0.5, 0, 0.5], ["O", "4e", 0.1686, 0.2154, 0.4568], ["O", "4e", 0.2405, 0.7147, 0.4568], ["O", "4e", 0.3321, 0.0159, 0.2528]], "relaxed_in": "r²SCAN+U", "starting_structure": "one between the relaxed LaVO3 and LaRhO3, both begun in the structure of LaVO3, which is a measured one from the Crystallography Open Database"}, "values": {"band_gap_eV": 2.3, "mixing_energy_meV_per_atom": 0.9, "interaction_parameter_eV_per_shared_site": 0.023, "formation_energy_eV_per_atom": -3.068, "net_spin_moment_μB_per_atom": null, "mean_sizes_of_spin_moments_in_atomic_spheres_μB": {"V": 1.48}, "density_g_per_cm3": 6.81, "volume_Å3_per_atom": 12.24, "volume_above_vegards_law_percent": 0.0, "mean_nearest_neighbour_distances_Å": {"V–O": 2.01, "Rh–O": 2.05}}, "ground_state": {"method": "r²SCAN+U", "program": "dft", "energy_above_hull_meV_per_atom": 75}, "notes_on_the_results": {"notes": ["Among measured and predicted phases the hull is of LaVO3 (Pnma), LaVO4 (I4_1/amd), La11V4O26 (P-1) and Rh, and lies 74 meV per atom below the end members in this structure, from which the mixing energy is taken.", "The cell's spins were started in the antiferromagnetic order that was found for LaVO3, with its ions' orbitals filled as in the end members. No other start was tried, so a lower state may exist, and a real alloy's spins may be disordered. The mixing energy is taken from each end member's own lowest state, which for LaRhO3 has no moments.", "The cell's net moment of 0.05 μB per atom doesn't count as a value, since it depends on how this one arrangement shares the atoms between the two directions of spin.", "The structure is the supercell's average, in LaVO3's symmetry, and the atoms lie up to 0.14 Å from its sites. A learned potential took the relaxation's first steps, and DFT finished it.", "The LaVO₄ on the hull lies 10 meV per atom below a measured form, which is in space group P2_1/c (COD 2300278)."]}, "run_times": {"this_property": ["r²SCAN+U single point, 10 runs (20 atoms): from 9 s (36 k-points, light settings) to 75 s (36 k-points, spin-polarised) on 4 vCPUs, summing to 5.2 min.", "r²SCAN+U single point, 18 runs (spin-polarised): from 11 s (20 atoms, 36 k-points, light settings) to 9.9 min (80 atoms, 48 k-points) on 16 vCPUs, summing to 16 min.", "r²SCAN+U search for the lowest filling of the orbitals, 3 runs (20 atoms, spin-polarised, light settings): from 95 s (12 k-points) to 5.2 min (18 k-points) on 4 vCPUs, summing to 8.9 min.", "r²SCAN+U relaxation, 4 runs (20 atoms, 36 k-points, spin-polarised): from 51 s (5 steps) to 4.1 min (14 steps) on 4 vCPUs (Intel Xeon), summing to 7.8 min.", "r²SCAN+U relaxation, 2 runs (20 atoms, 150 k-points, spin-polarised, 2 steps): 4 to 8 s each on one H100 GPU.", "r²SCAN+U relaxation (80 atoms, 3×3×3 k-mesh, spin-polarised, 6 steps): 16 min on 16 vCPUs (AMD EPYC).", "r²SCAN+U single point with band energies, 3 runs (spin-polarised): from 49 s (20 atoms, 150 k-points, bands at 144 k-points) to 20 min (80 atoms, 48 k-points, bands at 120 k-points) on 16 vCPUs, summing to 34 min.", "r²SCAN+U single point with band energies, 2 runs (20 atoms, 150 k-points, spin-polarised): 47 s (bands at 30 k-points) and 94 s (bands at 52 k-points) on 4 vCPUs.", "The learned potential PET-MAD, first guess at the structure, which DFT may not use (20 atoms): 13 s on 4 vCPUs (AMD EPYC).", "r²SCAN single point, 2 runs (20 atoms, 36 k-points, spin-polarised): 21 s each on 4 vCPUs (AMD EPYC).", "r²SCAN single point, 2 runs (20 atoms, 192 k-points): 12 s each on 16 vCPUs (AMD EPYC).", "r²SCAN relaxation, 4 runs (20 atoms): from 10 s (36 k-points, 6 steps) to 16 s (150 k-points, 2 steps) on 16 vCPUs (AMD EPYC), summing to 53 s.", "r²SCAN single point with band energies, 2 runs (20 atoms, 150 k-points): 12 s (bands at 11 k-points) and 23 s (bands at 164 k-points) on 16 vCPUs (AMD EPYC).", "The learned potential PET-OMat, relaxations of the shaken end members, with the choice of their supercell (80 atoms): 30 s on 4 vCPUs (Intel Xeon).", "icet and the learned potential PET-OMat, search for a special quasirandom structure, and its relaxation to start DFT from (80 atoms): 35 s on 4 vCPUs (Intel Xeon).", "r²SCAN+U relaxation, unconverged, 3 runs (80 atoms, 3×3×3 k-mesh, spin-polarised): from 23 min (6 steps) to 25 min (7 steps) on 16 vCPUs (AMD EPYC), summing to 72 min.", "HSE06 single point with band energies (80 atoms, 8 k-points, bands at 3 k-points, spin-polarised): 14 min on 32 vCPUs (AMD EPYC).", "Together these used 47 vCPU-hours and 13 s of an H100.", "Its runs, timed or not, include those on its pure end members."]}}